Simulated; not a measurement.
{"title": "A matched pair for the selective deposition of HfO₂: Hf(NMe₂)₄, with AcOH as the inhibitor, on W(110) and on TiO₂", "precursor": "Hf(NMe₂)₄ [tetrakis(dimethylamido)hafnium]", "inhibitor": "AcOH [acetic acid]", "co-reactant": "H₂O [water]", "series": ["Selective deposition: Hf(NMe₂)₄ [tetrakis(dimethylamido)hafnium], after each inhibitor, on two surfaces. The first is bare W(110), and the second is amorphous TiO₂ with 4.1 OH per nm²", "Selective deposition: Hf(NMe₂)₄ [tetrakis(dimethylamido)hafnium], after AcOH [acetic acid], on two surfaces. The first is bare W(110), and the second is each member in turn"], "method": "Plane-wave PAW DFT, on periodic slabs. Learned potentials quenched any glass and proposed the poses and paths, and r²SCAN+rVV10 refined the lowest, so it gives the structures, bond lengths and charges. The other functionals' energies are single points on those structures, with hybrids only where the slab has a gap. A lower pose or path may exist, and only a few sorts of first reaction were searched. On a layer those were up to three sorts at what is left of the surface, and one attack on the inhibitor.", "known_errors": "Such calculations failed our test of whether they predict a measured selectivity. A kinetic rule, which we fixed beforehand, turned their energies into a call of growth on one surface, on the other, or with no selectivity. It was right for 22 of 50 published cases (44%), where always saying “no selectivity” is right for 25. Of the 25 selective cases it got 6 and had 3 backwards, and it called 9 of the other 25 selective. Where all the functionals agreed it was right for 19 of 38. On 24 further cases it got 11, as does that same guess. This tests the slabs, the energies and that rule together, and says nothing of any one energy's accuracy. The simpler comparisons of rates that are given here weren't tested themselves, and neither they nor the methods' agreement should be read as a forecast of whether or where a film grows. Each surface is one small, ideal patch, which is taken to stay as it is. A rate is that of the most reactive site that was found, however scarce, so a face with few such sites can seem as reactive as one with many. Steps, grain boundaries, dirt, later reactions, the precursor's decomposition in the gas and the growth of nuclei are left out, so a ratio of first steps' rates isn't a film's selectivity. This method's transition states missed our check against measurements: r²SCAN+rVV10 put 18 of 19, mostly of small molecules on silicon and metals, lower against the gas than experiments do, and was off by 0.38 eV on average (76% of their mean size, or 3.7 decades in a rate at 250 °C), and rev-vdW-DF2 by 0.30 eV (59%). A second check judged r²SCAN+rVV10's mean errors by pass marks that we fixed beforehand. Its measurements are mostly of small molecules, and its desorptions mostly of weakly bound ones, near 200 K. The 55 free-energy barriers to desorption from metals were 22% off, mostly too high, which passes, but is no better than guessing one value for all (rev-vdW-DF2 was 30% off, mostly too low, and misses). Without Au and Ag r²SCAN+rVV10's error is 32%, which would miss. The 31 on bare oxides and graphite were 18% off, which passes (rev-vdW-DF2 was 29% off, and misses). The 20 prefactors of desorption were 1.5 decades off, mostly too high, which only just passes, but is no better than guessing one value for all. The 16 free-energy barriers to a first reaction on metals were 26% off, mostly too low, which misses (rev-vdW-DF2 was 26% off, mostly too low, and misses). The 14 free-energy barriers to a layer's decomposition on metals were 51% off, mostly too high, which misses, and is no better than guessing one value for all (rev-vdW-DF2 was 50% off, and misses). The worst was four times too high, in a perfect layer that left its fragments no free site, and 3 more layers gave no value. The 10 chances that a precursor reacts at a collision were 4.2 decades off, too high in 8, which misses, and is no better than guessing one value for all (rev-vdW-DF2 was 4.0 decades off, too high in 8, and misses). About half of those references are our estimates from the dose that saturates a face, whereas the calculation is for its best site. The 12 chances that H₂ or CH₄ reacts at a collision with a metal were 1.6 decades off, too high in 12, which passes (rev-vdW-DF2 was 1.0 decades off, too high in 10, and passes). The 43 full layers' densities were 27% off, which misses. On metals the outcome was right for 42 of 43 molecules that react on heating, and 18 of 27 that leave whole, which misses. Another 5 of its slowest cases hadn't ended. No rate was checked for a precursor of Mo, Ru or Hf, on a native oxide, or for any precursor on a layer.", "definitions": "Energies are electronic ones, in eV, with no zero-point term. A binding energy, a top and a reaction energy count from the surface and the molecule apart, and are negative where they lie lower. A reaction's top is its highest saddle, or what stands in for one, and its products may lie higher still. Its barrier is that top above the whole molecule's bound state, as it's given. No barrier was searched between that state and the gas or a path's start, so the desorption barrier is taken as the binding's size. A reaction's values are those of the site where its path was followed, and its product may lie lower at another. A table of the fastest reaction's rates takes each method's own fastest at each temperature. But on a layer each reaction's way in from the gas was followed too, and gives the top where it's the harder step. A layer's loss counts from the intact layer, with any co-reactant apart. It's that of one of the better-held molecules, so a weaker one may go sooner, and the last ones later. A method that has no value for it is given r²SCAN+rVV10's in the fates. Those and the uptakes are a freshly dosed layer's, before any co-reactant. A star marks what is bound to the surface, and ·H a molecule or ligand that has taken up a hydrogen.", "rates": {"about": "Rates are by transition-state theory, from each named method's energies on r²SCAN+rVV10's structures, with a value for each temperature. The spread is the range of the methods' logarithms. rev-vdW-DF2 and optB88-vdW are close kin, so their agreement shows little. Gases are ideal, with their translation, rigid rotation, symmetry number and spin. Calculated vibrations are r²SCAN+rVV10's harmonic ones, of the whole molecule and of the surface's light atoms that it engages. A small imaginary one counts as real, and any under 50 cm⁻¹ is raised to that. Estimated vibrations come from a rule of ours, which turns a gas's rigid motions into soft vibrations and is fitted to calculated ones, so their prefactors are only typical ones. On 919 calculated states, most of them outside that fit, it misses the free energy's thermal part by 12% on average (about 13-fold in a rate at 280 °C), and by far more with bulky ligands, so it's shifted to match a like calculated state where there is one. For a bulky precursor that is bonded or reacting on an insulator's layer, that shift instead comes from fits of ours to how tightly its structure is held, made on about 4,000 calculated states. With each face left out in turn, they miss those states' thermal part by 5% on average (about threefold in a rate at 250 °C). They're less sure in the most crowded states, and at a top that is no saddle. On a conductor's layer the same fits are used, and are less sure, since they were made on insulators. They're corrected there by half of their mean miss on the clean face, for that precursor or else for others. Every site is taken to cover 0.2 nm², to match the calculated one, to ignore its neighbours and to trap each molecule that strikes it while it's empty. Desorption follows from that by detailed balance. “At once” marks a constant over kT/h, about 10¹³ s⁻¹, where this theory fails and no spread is given. A reaction's rate is how fast an unreacted site is converted for good, if that were its only reaction. A product can fall back until its by-product leaves, or until a further step uses it up, which is assumed to take a second. Only the time that a site spends unreacted is counted, so a rate can exceed that step's. A reaction with no barrier, whose product lies below the bound molecule, is taken straight from the gas, with no wait as that molecule, so its rate is an upper limit. A layer's group that leaves as a molecule counts as lost only once it's in the gas. An H atom that splits off an arriving molecule on a metal is assumed not to return. The rate includes the wait for a molecule, so it can't exceed the collisions, and methods that all reach that limit may still differ on the barrier. Tunnelling, other conformers and a weakly bound molecule's free gliding are left out, so the spread isn't the whole error. These are single steps on an ideal face, and not rates of growth.", "celsius": [150, 250, 350], "pressures_Pa": {"precursor": 10, "inhibitor": 100, "co-reactant": 100}}, "surfaces": {"W(110)": {"is": "bare W(110)", "work_function_eV": {"r²SCAN+rVV10": 4.99}}, "TiO₂": {"is": "amorphous TiO₂ with 4.1 OH per nm²", "note": "This is one patch of 1.5 nm² of one glass, whose sites differ from each other and from other patches'. It has a hollow about 5 Å deep. In r²SCAN+rVV10 its three water molecules gain 1.35, 1.05 and 0.44 eV in turn, so the last is too weakly bound to stay even in moist air, and the second would probably desorb in a hot, dry reactor.", "slab's_band_edges_from_the_vacuum_eV": {"r²SCAN+rVV10": {"highest_filled": -7.82}, "HSE06-D3(BJ)": {"highest_filled": -8.55, "lowest_empty": -4.15}}}}, "precursor_on_the_clean_surfaces": {"W(110)": {"whole_molecule": {"held_by": "3 bonds between its Hf and the face's W and 3 bonds between its N and the face's W", "shortest_distances_Å": {"its Hf to the face's W": 2.97, "its N to the face's W": 2.3}, "its_most_stretched_bond": "Hf–N, by 7%", "bader_charge_of_the_bound_molecule_e": -0.37, "binding_energy_eV": {"r²SCAN+rVV10": -4.02, "rev-vdW-DF2": -3.41, "optB88-vdW": -3.36, "spread": "0.66 eV (16%)"}, "vibrations": "calculated", "desorption": {"log10_prefactor_per_second_at_250_C": 23.8, "log10_rate_constant_per_second": {"r²SCAN+rVV10": [-23.7, -14.6, -8.5], "rev-vdW-DF2": [-16.6, -8.8, -3.6], "optB88-vdW": [-15.9, -8.3, -3.2], "spread": [7.8, 6.3, 5.3]}}}, "fastest_reaction_by_r²SCAN+rVV10_at_250_C": {"equation": "Hf(NMe₂)₄ → C₈H₂₃HfN₄* + H*, by C–H scission", "sort": "scission of one of its C–H bonds", "lengths_at_its_top_Å": {"C–H, parting": 1.48}, "bader_charge_of_the_gas's_atoms_at_its_end_e": -1.24, "vibrations": "calculated", "log10_prefactor_per_second_at_250_C": 13.2}, "other_reactions": [{"equation": "Hf(NMe₂)₄ → Hf(NMe₂)₃* + NMe₂*", "doubts": ["Some of these results are doubtful; see the notes after them."], "notes_on_the_results": {"doubts": ["At 250 °C its product mostly falls back.", "One of its bonds parts where no saddle was located, so its saddle is that of another stage."]}}]}, "TiO₂": {"cell": "1.46 nm², 117 atoms before the gas, 1×1 k-points and 540 eV", "whole_molecule": {"held_by": "2 bonds between its Hf and the face's O and 2 bonds between its N and the face's Ti", "shortest_distances_Å": {"its Hf to the face's O": 2.23, "its N to the face's Ti": 2.18}, "its_most_stretched_bond": "Hf–N, by 9%", "bader_charge_of_the_bound_molecule_e": 0.35, "binding_energy_eV": {"r²SCAN+rVV10": -2.51, "rev-vdW-DF2": -2.01, "optB88-vdW": -2.36, "HSE06-D3(BJ)": -2.49, "spread": "0.50 eV (20%)"}, "vibrations": "calculated", "desorption": {"log10_prefactor_per_second_at_250_C": 24.6, "log10_rate_constant_per_second": {"r²SCAN+rVV10": [-3.0, 2.3, 5.8], "rev-vdW-DF2": [2.9, 7.0, 9.8], "optB88-vdW": [-1.3, 3.6, 7.0], "HSE06-D3(BJ)": [-2.9, 2.4, 5.9], "spread": [5.9, 4.7, 4.0]}}}, "fastest_reaction_by_r²SCAN+rVV10_at_250_C": {"equation": "O–H* + Hf(NMe₂)₄ → O–Hf(NMe₂)₃* + HNMe₂", "sort": "exchange of its NMe₂ with the face's O–H", "lengths_at_its_top_Å": {"O–H, parting": 1.0, "H–N, forming": 1.8, "Hf–O, forming": 2.43}, "reaction_energy_with_the_by_product_in_the_gas_eV": {"r²SCAN+rVV10": -1.97, "rev-vdW-DF2": -1.65, "optB88-vdW": -1.91, "HSE06-D3(BJ)": -2.11, "spread": "0.46 eV (23%)"}, "desorption_barrier_of_the_by_product_eV": {"r²SCAN+rVV10": 1.4, "rev-vdW-DF2": 1.25, "optB88-vdW": 1.41, "HSE06-D3(BJ)": 1.38, "spread": "0.16 eV (11%)"}, "vibrations": "calculated", "log10_prefactor_per_second_at_250_C": 14.7}, "other_reactions": [{"equation": "Hf(NMe₂)₄ → Hf(NMe₂)₃* + NMe₂*", "notes_on_the_results": {"doubts": ["At 250 °C its product mostly falls back."]}}]}}, "inhibitor_on_the_clean_surfaces": {"W(110)": {"doubts": ["Some of these results are doubtful; see the notes after them."], "whole_molecule": {"held_by": "1 bond between its C and the face's W and 3 bonds between its O and the face's W", "shortest_distances_Å": {"its C to the face's W": 2.2, "its O to the face's W": 2.11}, "its_most_stretched_bond": "C–O, by 21%", "bader_charge_of_the_bound_molecule_e": -1.06, "binding_energy_eV": {"r²SCAN+rVV10": -2.12, "rev-vdW-DF2": -1.82, "optB88-vdW": -1.83, "spread": "0.30 eV (14%)"}, "vibrations": "calculated", "desorption": {"log10_prefactor_per_second_at_250_C": 18.9, "log10_rate_constant_per_second": {"r²SCAN+rVV10": [-5.9, -1.2, 2.0], "rev-vdW-DF2": [-2.4, 1.7, 4.5], "optB88-vdW": [-2.5, 1.6, 4.4], "spread": [3.5, 2.9, 2.5]}}}, "fastest_reaction_by_r²SCAN+rVV10_at_250_C": {"equation": "AcOH → OAc* + H*, by O–H scission", "sort": "scission of its O–H bond", "lengths_at_its_top_Å": {"O–H, parting": 1.28}, "bader_charge_of_the_gas's_atoms_at_its_end_e": -1.18, "reaction_energy_eV": {"r²SCAN+rVV10": -3.07, "rev-vdW-DF2": -2.72, "optB88-vdW": -2.76, "spread": "0.35 eV (11%)"}, "vibrations": "calculated and estimated", "log10_prefactor_per_second_at_250_C": 15.1}, "other_reactions": [{"equation": "AcOH → C₂H₃O₂* + H*, by C–H scission", "doubts": ["Some of these results are doubtful; see the notes after them."], "r²SCAN+rVV10": {"reaction_energy_eV": -2.24}, "notes_on_the_results": {"doubts": ["Its reaction energy is that of a lower form of the product, to which no way was calculated."]}}], "notes_on_the_results": {"doubts": ["The bound molecule has a bond far longer than in the gas (C–O, by 21%), so it's only loosely called whole."]}}, "TiO₂": {"cell": "1.46 nm², 117 atoms before the gas, 1×1 k-points and 540 eV", "whole_molecule": {"held_by": "1 bond between its O and the face's Ti and 1 hydrogen bond between its H and the face's O", "shortest_distances_Å": {"its O to the face's Ti": 2.16, "its H to the face's O": 1.58}, "its_most_stretched_bond": "O–H, by 5%", "bader_charge_of_the_bound_molecule_e": 0.03, "binding_energy_eV": {"r²SCAN+rVV10": -1.35, "rev-vdW-DF2": -1.17, "optB88-vdW": -1.28, "HSE06-D3(BJ)": -1.32, "ωB97M-V": -1.28, "spread": "0.18 eV (13%)"}, "vibrations": "calculated", "desorption": {"log10_prefactor_per_second_at_250_C": 18.1, "log10_rate_constant_per_second": {"r²SCAN+rVV10": [3.1, 6.0, 7.9], "rev-vdW-DF2": [5.2, 7.7, 9.3], "optB88-vdW": [3.9, 6.6, 8.5], "HSE06-D3(BJ)": [3.5, 6.3, 8.1], "ωB97M-V": [4.0, 6.7, 8.5], "spread": [2.1, 1.7, 1.4]}}}, "fastest_reaction_by_r²SCAN+rVV10_at_250_C": {"equation": "OH* + AcOH → OAc* + H₂O", "sort": "condensation of its O–H with the face's O–H group", "lengths_at_its_top_Å": {"O–H, parting": 1.32, "H–O, forming": 1.12, "Ti–O, forming": 3.07}, "reaction_energy_with_the_by_product_in_the_gas_eV": {"r²SCAN+rVV10": -0.77, "rev-vdW-DF2": -0.63, "optB88-vdW": -0.7, "HSE06-D3(BJ)": -0.72, "ωB97M-V": -0.74, "spread": "0.14 eV (18%)"}, "desorption_barrier_of_the_by_product_eV": {"r²SCAN+rVV10": 0.55, "rev-vdW-DF2": 0.4, "optB88-vdW": 0.46, "HSE06-D3(BJ)": 0.43, "ωB97M-V": 0.48, "spread": "0.15 eV (27%)"}, "vibrations": "calculated", "log10_prefactor_per_second_at_250_C": 12.7}, "other_reactions": [{"equation": "AcOH → OAc* + H*, by O–H scission", "r²SCAN+rVV10": {"reaction_energy_eV": -1.32}, "notes_on_the_results": {"doubts": ["At 250 °C its product mostly falls back."]}}]}}, "inhibitor_layers": {"W(110)": {"molecules_in_the_cell": 11, "molecules_per_nm2": 7.4, "height_Å": 4.7, "bonds_to_the_face": {"O–W": {"for_each_molecule": 1.9, "mean_Å": 2.08}}, "share_of_the_face_hidden_from_above": 0.98, "widest_opening_from_above_Å": 0.5, "widest_opening_with_one_missing_Å": 0.9, "energy_of_adding_the_first_eV": {"r²SCAN+rVV10": -2.27, "rev-vdW-DF2": -2.1, "optB88-vdW": -2.2, "spread": "0.17 eV (7%)"}, "loss_by_heat": {"equation": "C₂H₃O₂* → C₂H₃O* + O*", "doubts": ["An acid's layer on a metal may also decompose by C–H scission, which wasn't searched, and so may go far sooner than this.", "Some of these results are doubtful; see the notes after them."], "reaction_energy_eV": {"r²SCAN+rVV10": 2.0, "rev-vdW-DF2": 1.94, "optB88-vdW": 1.96, "spread": "0.06 eV (3%)"}, "vibrations": "calculated and estimated", "log10_rate_of_crossing_its_top_per_molecule_per_second": {"r²SCAN+rVV10": [-12.4, -7.5, -4.1], "rev-vdW-DF2": [-11.5, -6.8, -3.5], "optB88-vdW": [-12.0, -7.2, -3.9], "spread": [0.9, 0.7, 0.6]}, "notes_on_the_results": {"doubts": ["By r²SCAN+rVV10 at 250 °C its product mostly falls back, so its rate of crossing is an upper limit on its decomposing by this path.", "In C₂H₃O₂* → C₂H₃O* + O* nothing was followed to the gas. Its products lie where the path ended, which may be far above their lowest places. So the molecule may decompose nearly as fast as it crosses that top.", "The layer is crowded, in that its weakest molecule gains 1.5 eV less than a lone one in r²SCAN+rVV10. Any one molecule's loss can relieve that, so a fast loss may only thin the layer."]}}, "loss_by_H₂O": {"equation": "C₂H₃O₂* + H₂O → AcOH + OH*", "doubts": ["Some of these results are doubtful; see the notes after them."], "reaction_energy_with_the_by_product_in_the_gas_eV": {"r²SCAN+rVV10": 1.15, "optB88-vdW": 1.14}, "the_same_with_the_product_settled_to_a_lower_form_which_the_rates_do_not_use_eV": {"r²SCAN+rVV10": 0.74, "rev-vdW-DF2": 0.55, "optB88-vdW": 0.64, "spread": "0.19 eV (26%)"}, "vibrations": "calculated", "log10_rate_per_molecule_per_second": {"r²SCAN+rVV10": [-23.5, -18.8, -15.6], "rev-vdW-DF2": [-25.2, -20.2, -16.8], "optB88-vdW": [-25.2, -20.1, -16.7], "spread": [1.7, 1.4, 1.2]}, "notes_on_the_results": {"doubts": ["Its saddle is DFT's version of a proposed path's top, and wasn't joined to the reactants and the product, so a higher one may lie on the way.", "The layer is crowded, in that its weakest molecule gains 1.5 eV less than a lone one in r²SCAN+rVV10. Any one molecule's loss can relieve that, so a fast loss may only thin the layer."]}}}, "TiO₂": {"form": "a layer of C₂H₃O₂ from AcOH, held by O–Ti bonds, in place of some of the face's OH (AcOH + OH* → C₂H₃O₂* + H₂O)", "molecules_in_the_cell": 6, "molecules_per_nm2": 4.1, "height_Å": 1.9, "bonds_to_the_face": {"O–Ti": {"for_each_molecule": 2.3, "mean_Å": 2.13}, "C–Ti": {"for_each_molecule": 0.3, "mean_Å": 2.53}}, "share_of_the_face_hidden_from_above": 0.7, "widest_opening_from_above_Å": 4.9, "widest_opening_with_one_missing_Å": 6.4, "energy_of_adding_the_first_eV": {"r²SCAN+rVV10": -0.78, "rev-vdW-DF2": -0.64, "HSE06-D3(BJ)": -0.73, "ωB97M-V": -0.76}, "loss_by_H₂O": {"equation": "C₂H₃O₂* + H₂O → AcOH + OH*", "doubts": ["Some of these results are doubtful; see the notes after them."], "note": "In r²SCAN+rVV10 its top is crossed far faster than this, and the rate is set by the escape of what leaves.", "reaction_energy_with_the_by_product_adsorbed_eV": {"r²SCAN+rVV10": -0.78, "optB88-vdW": -0.74, "HSE06-D3(BJ)": -0.7, "ωB97M-V": -0.66}, "reaction_energy_with_the_by_product_in_the_gas_eV": {"r²SCAN+rVV10": 0.57, "rev-vdW-DF2": 0.46, "optB88-vdW": 0.56, "HSE06-D3(BJ)": 0.54, "ωB97M-V": 0.66, "spread": "0.20 eV (35%)"}, "vibrations": "calculated", "log10_rate_per_molecule_per_second": {"r²SCAN+rVV10": [0.7, 1.9, 2.8], "rev-vdW-DF2": [2.0, 3.0, 3.7], "optB88-vdW": [0.8, 2.0, 2.9], "HSE06-D3(BJ)": [1.0, 2.2, 3.0], "ωB97M-V": [-0.4, 1.1, 2.1], "spread": [2.4, 1.9, 1.6]}, "notes_on_the_results": {"doubts": ["This is of H₂O's binding. The face has rearranged under the bound molecule, in that 2 of its Ti–O bonds parted. The binding includes that, and no barrier to it was searched for.", "The layer is crowded, in that its weakest molecule gains 0.6 eV less than a lone one in r²SCAN+rVV10. Any one molecule's loss can relieve that, so a fast loss may only thin the layer."]}}}}, "precursor_on_a_full_layer": {"W(110)": {"cell": "1.48 nm², with 161 atoms in the slab and its layer, 2×2 k-points and a cutoff of 540 eV", "whole_molecule": {"held_by": "no bond or hydrogen bond, going by distances", "shortest_distances_Å": {"its H to an inhibitor's O": 2.4}, "height_of_its_Hf_above_the_undisturbed_layer's_highest_heavy_atom_Å": 4.4, "bader_charge_of_the_bound_molecule_e": 0.0, "binding_energy_eV": {"r²SCAN+rVV10": -0.6, "rev-vdW-DF2": -0.51, "optB88-vdW": -0.77, "spread": "0.26 eV (43%)"}, "vibrations": "estimated", "desorption": {"log10_rate_constant_per_second": {"r²SCAN+rVV10": ["at once", "at once", "at once"], "rev-vdW-DF2": ["at once", "at once", "at once"], "optB88-vdW": [11.2, 12.7, "at once"]}}}, "fastest_reaction_by_r²SCAN+rVV10_at_250_C": {"equation": "Hf(NMe₂)₄ → C₈H₂₃HfN₄* + H*, by C–H scission", "doubts": ["Some of these results are doubtful; see the notes after them."], "sort": "scission of one of its C–H bonds", "lengths_at_its_top_Å": {"C–H, parting": 1.61}, "vibrations": "estimated", "log10_prefactor_per_second_at_250_C": 9.1, "notes_on_the_results": {"doubts": ["The search moved inhibitors by up to 2.5 Å across the face, and the energies include that. No barrier to those moves was calculated, so the layer may block more than this shows."]}}}, "TiO₂": {"cell": "1.46 nm², with 147 atoms in the slab and its layer, 1×1 k-points and a cutoff of 540 eV", "not_searched": ["The layer leaves no site for exchange of its NMe₂ with the face's O–H.", "The clean face's reaction Hf(NMe₂)₄ → Hf(NMe₂)₃* + NMe₂* wasn't searched here."], "whole_molecule": {"held_by": "bonding of its Hf to an inhibitor's O", "shortest_distances_Å": {"its Hf to an inhibitor's O": 2.55}, "height_of_its_Hf_above_the_undisturbed_layer's_highest_heavy_atom_Å": 0.1, "bader_charge_of_the_bound_molecule_e": 0.07, "binding_energy_eV": {"r²SCAN+rVV10": -0.95, "rev-vdW-DF2": -0.78, "optB88-vdW": -1.2, "HSE06-D3(BJ)": -1.0, "spread": "0.42 eV (44%)"}, "vibrations": "estimated", "desorption": {"log10_prefactor_per_second_at_250_C": 20.9, "log10_rate_constant_per_second": {"r²SCAN+rVV10": [10.8, 12.7, "at once"], "rev-vdW-DF2": [12.7, "at once", "at once"], "optB88-vdW": [7.7, 10.3, 12.0], "HSE06-D3(BJ)": [10.2, 12.2, "at once"], "spread": [5.0, null, null]}}}, "fastest_reaction_by_r²SCAN+rVV10_at_250_C": {"equation": "[C₂H₃O₂]* + Hf(NMe₂)₄ → NMe₂* + [C₂H₃O₂]Hf(NMe₂)₃*, where the inhibitor's group is in square brackets", "doubts": ["Some of these results are doubtful; see the notes after them."], "sort": "an attack at the O that anchors the inhibitor, with a ligand going to the face's Ti", "lengths_at_its_top_Å": {"Hf–N, parting": 2.11, "Hf–O, forming": 2.92, "N–Ti, forming": 2.92}, "vibrations": "calculated and estimated", "log10_prefactor_per_second_at_250_C": 11.9, "notes_on_the_results": {"doubts": ["By r²SCAN+rVV10 at 250 °C its product mostly falls back, so its rate rests on the assumed further step, and would be higher if that is quicker.", "Its saddle wasn't followed down to the reactants and the products.", "Other bonds changed too, or an inhibitor was pushed up, and the energies include that."]}}}}, "precursor_on_a_layer_with_one_molecule_missing": {"W(110)": {"cell": "1.48 nm², with 154 atoms in the slab and its layer, 2×2 k-points and a cutoff of 540 eV", "whole_molecule": {"held_by": "no bond or hydrogen bond, going by distances", "shortest_distances_Å": {"its H to an inhibitor's H": 2.16}, "height_of_its_Hf_above_the_undisturbed_layer's_highest_heavy_atom_Å": 4.2, "bader_charge_of_the_bound_molecule_e": 0.01, "binding_energy_eV": {"r²SCAN+rVV10": -0.54, "rev-vdW-DF2": -0.44, "optB88-vdW": -0.7, "spread": "0.26 eV (48%)"}, "vibrations": "estimated", "desorption": {"log10_rate_constant_per_second": {"r²SCAN+rVV10": ["at once", "at once", "at once"], "rev-vdW-DF2": ["at once", "at once", "at once"], "optB88-vdW": [12.0, "at once", "at once"]}}}, "fastest_reaction_by_r²SCAN+rVV10_at_250_C": {"equation": "Hf(NMe₂)₄ → C₈H₂₃HfN₄* + H*, by C–H scission", "doubts": ["Some of these results are doubtful; see the notes after them."], "sort": "scission of one of its C–H bonds", "lengths_at_its_top_Å": {"C–H, parting": 1.98}, "reaction_energy_eV": {"r²SCAN+rVV10": 0.87, "rev-vdW-DF2": 1.29, "optB88-vdW": 0.98, "spread": "0.42 eV (48%)"}, "vibrations": "estimated", "log10_prefactor_per_second_at_250_C": 10.9, "notes_on_the_results": {"doubts": ["By r²SCAN+rVV10 at 250 °C its H could return within a second, so its rate holds only if that H is carried off.", "Its product has a HfC₈H₂₃N₄ with no bond to the face or the layer. Whether that would stay wasn't calculated."]}}}, "TiO₂": {"cell": "1.46 nm², with 142 atoms in the slab and its layer, 1×1 k-points and a cutoff of 540 eV", "not_searched": ["The clean face's reaction Hf(NMe₂)₄ → Hf(NMe₂)₃* + NMe₂* wasn't searched here."], "whole_molecule": {"held_by": "bonding of its Hf to the face's O", "shortest_distances_Å": {"its Hf to the face's O": 2.4}, "height_of_its_Hf_above_the_undisturbed_layer's_highest_heavy_atom_Å": 1.5, "bader_charge_of_the_bound_molecule_e": 0.05, "binding_energy_eV": {"r²SCAN+rVV10": -1.03, "rev-vdW-DF2": -0.83, "optB88-vdW": -1.22}, "vibrations": "estimated", "desorption": {"log10_prefactor_per_second_at_250_C": 20.2, "log10_rate_constant_per_second": {"r²SCAN+rVV10": [9.0, 11.2, 12.6], "rev-vdW-DF2": [11.5, "at once", "at once"], "optB88-vdW": [6.8, 9.4, 11.1], "HSE06-D3(BJ)": [7.9, 10.3, 11.9], "spread": [4.7, null, null]}}}, "other_reactions": [{"equation": "[C₂H₃O₂]* + Hf(NMe₂)₄ → NMe₂* + [C₂H₃O₂]Hf(NMe₂)₃*, where the inhibitor's group is in square brackets", "doubts": ["Some of these results are doubtful; see the notes after them."], "r²SCAN+rVV10": {"reaction_energy_eV": -1.45}, "notes_on_the_results": {"doubts": ["No barrier was found.", "At 250 °C its product mostly falls back.", "That nothing hinders its way from the gas is the learned potential's finding alone.", "Other bonds changed too, or an inhibitor was pushed up, and the energies include that."]}}, {"equation": "Hf(NMe₂)₄ → its products* (H–N formed)", "doubts": ["Some of these results are doubtful; see the notes after them."], "r²SCAN+rVV10": {"reaction_energy_eV": -2.59}, "notes_on_the_results": {"doubts": ["No barrier was found.", "That nothing hinders its way from the gas is the learned potential's finding alone.", "Other bonds changed too, or an inhibitor was pushed up, and the energies include that."]}}]}}, "comparison": {"about": "These are calculated steps on ideal slabs, and no forecast of whether or where a film grows, even where the methods agree. A rule that we built on such steps called 22 of 50 published cases of selective deposition rightly (44%), where always saying “no selectivity” gets 25. What follows comes from the same states as the rates above. The precursor's uptake is how often an empty site gains it for at least a second. Where the bound molecule stays that long, every collision is assumed to count, less any that a calculated saddle before that state turns back. Otherwise it's the collisions times the chance of its likeliest reaction that leaves its central atom there. It has a range where a product can fall back or carry that atom off, or where the whole molecule, if it ignored its neighbours, would fill most sites but leaves within a second, as the further step that uses that state up takes a second or no time. Where r²SCAN+rVV10 has a by-product leave within that second, its calculated exit is the further step, and gives no range. By our own criterion the inhibitor stays where a lone molecule takes the layer's form within 100 s at 100 Pa, and then can't return to the gas within a second. A form that loses an H to a metal, or an acidic one to a bare metallic nitride's N or a metal's adsorbed O (whose hop to the metal is assumed), stays instead unless it's over 0.2 eV uphill in free energy, with that H adsorbed or gone as H₂ at 0.1 Pa, and always where we lack the H's energy. The layer is then taken to be complete, unless heat removes one of its molecules, or takes one over the top of a scission on a metal (other than a β hydrogen's), within a second, which may only thin it, and the precursor then has no rate. Nor has it where a form that wouldn't last crosses such a top, or loses one of two fragments other than H, sooner than it returns to the gas. Otherwise, where no form stays the surface is taken to be clean, though a few molecules may still break there, and where only another form does, whose layer wasn't calculated, the precursor has no rate. A layer is full by our own cut-off on what a further molecule gains, and a missing molecule's site is as it was before the inhibitor came. Further bonds, cross-links and reactions of a molecule's leftover ligands are left out, and only a few sorts of loss were searched. A form that has given off a by-product is assumed not to return, though on a hydroxylated oxide it might, by taking a neighbouring OH's proton.", "the_inhibitor's_fate": {"W(110)": {"note": "These leave out a possible way of decomposing, which wasn't searched.", "r²SCAN+rVV10": ["stays", "stays", "stays"], "rev-vdW-DF2": ["stays", "stays", "stays but may not fill its layer"], "optB88-vdW": ["stays", "stays", "stays"]}, "TiO₂": {"note": "These leave out its decomposition, which has no calculated rate.", "r²SCAN+rVV10": ["stays", "stays", "stays"], "rev-vdW-DF2": ["stays", "stays", "stays"], "optB88-vdW": ["stays", "stays", "stays"], "HSE06-D3(BJ)": ["stays", "stays", "stays"], "ωB97M-V": ["stays", "stays", "stays"]}}, "log10_of_the_precursor's_uptake_on_W(110)_over_that_on_TiO₂": {"without the inhibitor": {"r²SCAN+rVV10": [0.0, 0.0, 0.0], "rev-vdW-DF2": [0.0, 0.0, 0.0], "optB88-vdW": [0.0, 0.0, 0.0], "spread": [0.0, 0.0, 0.0]}}, "at_250_C": {"the inhibitor": "By r²SCAN+rVV10, on W(110) the inhibitor stays, and on TiO₂ it stays. On W(110) the layer may decompose far sooner than calculated, by a scission that wasn't searched. On TiO₂ H₂O removes a better-held molecule of the layer in about 10^-2 s (C₂H₃O₂* + H₂O → AcOH + OH*, +0.6 eV), which may only thin it, as it's crowded. What that leaves can differ from the calculated gap. On TiO₂ no rate is given for the layer's loss by heat.", "without the inhibitor": "By r²SCAN+rVV10, on W(110) the precursor binds by 4.0 eV and stays, and is assumed to be taken up at every collision, which is an upper limit, as any barrier on its way in is left out. On TiO₂ the precursor is taken up by reacting (O–H* + Hf(NMe₂)₄ → O–Hf(NMe₂)₃* + HNMe₂), at about 10^4 s⁻¹. Its calculated uptake is within tenfold on the two by all 3 methods. It's over 1 s⁻¹ on both by all 3 methods."}}}